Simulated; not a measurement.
{"material": "TaPd₂ on 4H-SiC(0001)", "family": "contacts to silicon carbide", "design": {"semiconductor": "4H-SiC", "face": "(0001)", "contact": "TaPd2"}, "name": "TaPd₂ on 4H-SiC(0001)", "semiconductor": "4H-SiC", "semiconductor_face": "(0001)", "contact": "TaPd2", "contact_structure": "relaxed from COD 1523675", "contact_space_group": "Immm", "spin": "none, so any magnetic order is left out", "terminating_element": null, "segregated_element": null, "method": "Periodic cells of alternating semiconductor and contact, each with two interfaces and its own orientation of the contact, which takes the strain. The learned potential PET-MAD chose each cell's endings and arrangement. Our DFT code then relaxed all but the semiconductor's middle in r²SCAN (PAW, 480 eV). A barrier joins r²SCAN's Fermi level to the bulk's HSE06 band edges through the electrostatic potential in that middle, with spin–orbit coupling in the valence edge. It is the named face's, and the interface energy is the mean of that face's and the opposite one's. The interface energy is against the bulk semiconductor and the strained contact, whose strain energy is the learned potential's, at the chemical potentials given, which are in the middle of any range that is left free, and against the pure element for any added atoms. That with no reservoir has each cell at the potentials that favour it least, of those that the two crystals allow. A relaxation has settled once its forces are under 0.12 eV/Å and the next step promises under 0.03 eV, or once they are under 0.35 eV/Å and two steps have gained under 0.03 eV.", "check_against_measurements": {"summary": "This method failed its comparison with measurements on such contacts. Against 8 published barriers of cleanly laid or reacted contacts on bare 6H-SiC, it was 0.39 eV off (root mean square), and 0.18 eV too high on average. Seven more, on oxygen-covered 3C-SiC, were 0.71 eV too low. Over all 15, the difference between two contacts was 0.51 eV off, which is worse than the 0.41 eV of predicting none, and had the right sign in only 12 of 23 pairs that differ by 0.2 eV or more. Most compounds, and interface energies, are unchecked. The calculated gaps are 0.11 to 0.14 eV under the measured ones in Hara's thesis (Kyoto University). So these values are this method's, and aren't known to be a real contact's.", "properties": {}}, "notes": ["on this polar face the barrier is rough, as the potential's slope in the semiconductor's middle is followed in a straight line to the face", "every interface is clean and at 0 K; the search lets the outer 3 to 4 Å of each crystal mix, which for a reactive metal can take up most or all of the contact, as that may be only 11 Å thick", "the search is short and can miss the lowest arrangement, and the barriers have no image lowering or band bending", "the k-mesh is shifted to leave out the zone's centre, so states at a band's very edge aren't sampled; a negative barrier means that the Fermi level lies in the band, and its size is rough", "VASP supplied the band edges' small steps from the k-mesh to the true extrema, and the spin–orbit shift", "the search could add or remove outer atoms, so the element that meets the contact needn't be the one that usually ends this face"], "electron_barrier_eV": 1.49, "hole_barrier_eV": 1.65, "hse06_band_gap_eV": 3.14, "interface_energy_J_per_m2": 1.6, "interface_energy_with_no_reservoir_J_per_m2": 2.3, "values_are": "means over the cells", "cells_without_a_result": 0, "barrier_standard_error_eV": 0.14, "barrier_standard_error_is": "from the 0.27 eV by which such a contact's cells usually scatter", "chemical_potentials_against_the_elements_eV": {"Si": -0.36, "C": -0.36, "Ta": -0.7, "Pd": -0.35}, "cells": [{"contact_face": "(110)", "contact_strains_percent": [-2.0, -3.6], "area_angstrom2": 57.4, "formula": "C63Pd37Si70Ta15", "electron_barrier_eV": 1.56, "hole_barrier_eV": 1.58, "interface_energy_J_per_m2": 1.3, "rough_electron_barrier_at_the_opposite_face_eV": 0.88, "k_mesh": [4, 4, 1], "largest_force_eV_per_angstrom": 0.06, "relaxation_settled": true, "thickest_mixed_layer_angstrom": 0.0, "contact_atoms": 52, "contact_atoms_over_3.6_angstrom_from_the_semiconductors": 36, "structure_from_the_learned_potential": {"lattice_angstrom": [[-1.538, 7.991, 0.0], [-6.152, -5.327, 0.0], [-2.555, -0.599, 38.633]], "species": ["Ta", "Pd", "Pd", "Pd", "Ta", "Ta", "Pd", "Pd", "Pd", "Ta", "Pd", "Pd", "Pd", "Pd", "Pd", "Pd", "Si", "Si", "Si", "Si", "Si", "Si", "Si", "C", "C", "C", "C", "C", "C", "C", "Si", "Si", "Si", "Si", "Si", "Si", "Si", "C", "C", "C", "C", "C", "C", "C", "Si", "Si", "Si", "Si", "Si", "Si", "Si", "C", "C", "C", "C", "C", "C", "C", "Si", "Si", "Si", "Si", "Si", "Si", "Si", "C", "C", "C", "C", "C", "C", "C", "Si", "Si", "Si", "Si", "Si", "Si", "Si", "C", "C", "C", "C", "C", "C", "C", "Si", "Si", "Si", "Si", "Si", "Si", "Si", "C", "C", "C", "C", "C", "C", "C", "Si", "Si", "Si", "Si", "Si", "Si", "Si", "C", "C", "C", "C", "C", "C", "C", "Si", "Si", "Si", "Si", "Si", "Si", "Si", "C", "C", "C", "C", "C", "C", "C", "Si", "Si", "Si", "Si", "Si", "Si", "Si", "C", "C", "C", "C", "C", "C", "C", "Si", "Si", "Si", "Si", "Si", "Si", "Si", "Pd", "Pd", "Ta", "Pd", "Pd", "Pd", "Pd", "Pd", "Ta", "Pd", "Ta", "Pd", "Pd", "Pd", "Pd", "Ta", "Pd", "Ta", "Pd", "Pd", "Pd", "Pd", "Pd", "Pd", "Ta", "Ta", "Ta", "Pd", "Pd", "Pd", "Pd", "Pd", "Pd", "Ta", "Ta", "Ta"], "cartesian_positions_angstrom": [[-1.112, 3.578, -16.549], [-1.659, 6.229, -16.616], [-5.283, -0.047, -16.159], [-3.737, 4.471, -16.316], [-5.756, 2.63, -16.192], [-2.629, -0.816, -16.273], [-3.192, 1.802, -16.192], [-0.574, 0.941, -16.503], [-4.699, -2.641, -16.065], [-2.97, 3.435, -14.089], [-2.897, -2.038, -13.886], [-4.698, 1.238, -13.816], [-6.277, -1.816, -13.976], [-1.817, 0.697, -13.827], [-6.218, 3.706, -13.686], [-1.42, 6.169, -13.743], [-0.101, 0.044, -12.314], [-3.397, -0.194, -12.304], [-5.931, -0.134, -12.28], [-1.513, 2.579, -12.256], [-4.655, -2.383, -12.226], [-4.536, 2.901, -12.214], [-2.95, 5.134, -12.234], [-0.013, -0.004, -10.43], [-3.093, -0.011, -10.418], [-6.152, -0.006, -10.396], [-1.521, 2.646, -10.381], [-4.621, 2.68, -10.376], [-3.065, 5.317, -10.381], [-4.615, -2.655, -10.356], [-6.163, 1.772, -9.787], [-1.549, -0.886, -9.785], [-6.142, -3.563, -9.756], [-3.078, 1.762, -9.778], [-1.522, 4.428, -9.756], [-4.618, 4.454, -9.738], [-4.618, -0.884, -9.726], [-6.156, 1.776, -7.897], [-1.541, -0.89, -7.896], [-6.15, -3.559, -7.877], [-3.078, 1.772, -7.892], [-1.535, 4.433, -7.879], [-4.612, 4.442, -7.867], [-4.615, -0.886, -7.856], [-1.54, 6.214, -7.247], [-1.54, 0.884, -7.244], [-6.151, 3.547, -7.238], [-3.074, 3.547, -7.239], [-4.617, 0.891, -7.238], [-6.15, -1.781, -7.231], [-3.074, -1.774, -7.232], [-1.539, 0.886, -5.355], [-3.075, 3.549, -5.352], [-6.152, -1.778, -5.348], [-1.538, 6.215, -5.357], [-3.074, -1.775, -5.348], [-4.615, 0.89, -5.351], [-6.151, 3.55, -5.352], [-6.152, -3.554, -4.721], [-1.538, 4.439, -4.722], [-4.614, -0.888, -4.721], [-6.152, 1.775, -4.72], [-1.536, -0.888, -4.72], [-3.076, 1.775, -4.721], [-4.613, 4.438, -4.721], [-6.152, -3.552, -2.836], [-1.538, 4.44, -2.836], [-4.614, -0.888, -2.836], [-6.152, 1.776, -2.836], [-1.538, -0.888, -2.836], [-3.076, 1.776, -2.836], [-4.614, 4.44, -2.836], [-4.614, -2.664, -2.205], [-6.152, 0.0, -2.205], [-3.076, 0.0, -2.205], [-4.614, 2.664, -2.205], [0.0, 0.0, -2.205], [-1.538, 2.664, -2.205], [-3.076, 5.327, -2.205], [-4.614, -2.664, -0.312], [-6.152, 0.0, -0.312], [-3.076, 0.0, -0.312], [-4.614, 2.664, -0.312], [0.0, 0.0, -0.312], [-1.538, 2.664, -0.312], [-3.076, 5.327, -0.312], [-6.152, -3.552, 0.312], [-1.538, 4.44, 0.312], [-4.614, -0.888, 0.312], [-6.152, 1.776, 0.312], [-1.538, -0.888, 0.312], [-3.076, 1.776, 0.312], [-4.614, 4.44, 0.312], [-6.152, -3.552, 2.199], [-1.538, 4.44, 2.199], [-4.614, -0.888, 2.199], [-6.152, 1.776, 2.199], [-1.538, -0.888, 2.199], [-3.076, 1.776, 2.199], [-4.614, 4.44, 2.199], [-1.538, 0.888, 2.83], [-3.076, 3.552, 2.83], [-6.152, -1.776, 2.83], [-1.538, 6.215, 2.83], [-3.076, -1.776, 2.83], [-4.614, 0.888, 2.83], [-6.152, 3.552, 2.83], [-1.542, 0.892, 4.725], [-3.075, 3.553, 4.727], [-6.149, -1.776, 4.721], [-1.532, 6.221, 4.728], [-3.074, -1.78, 4.728], [-4.614, 0.892, 4.729], [-6.151, 3.551, 4.728], [-6.153, -3.553, 5.344], [-1.533, 4.442, 5.341], [-4.613, -0.887, 5.344], [-6.146, 1.78, 5.363], [-1.536, -0.884, 5.342], [-3.08, 1.781, 5.356], [-4.614, 4.434, 5.356], [-6.154, -3.556, 7.228], [-1.531, -0.882, 7.225], [-1.532, 4.441, 7.225], [-4.617, -0.886, 7.23], [-3.083, 1.784, 7.258], [-4.615, 4.432, 7.257], [-6.143, 1.784, 7.273], [-1.528, 2.666, 7.857], [-3.067, 5.334, 7.841], [-3.073, -0.004, 7.849], [-4.627, -2.66, 7.854], [-6.153, -0.002, 7.872], [-1.54, 7.996, 7.881], [-4.611, 2.666, 7.921], [-1.524, 2.659, 9.744], [-3.071, -0.013, 9.735], [-3.068, 5.338, 9.72], [-4.637, -2.656, 9.742], [-0.01, -0.0, 9.79], [-6.165, -0.007, 9.777], [-4.621, 2.662, 9.914], [-1.56, 4.424, 10.399], [-1.552, -0.9, 10.404], [-4.61, -0.888, 10.396], [-6.152, -3.556, 10.473], [-3.017, 1.733, 10.424], [-4.614, 4.514, 10.378], [-6.207, 1.749, 10.488], [-3.943, 0.143, 12.513], [-1.819, 1.96, 12.614], [-4.394, 2.847, 12.525], [-2.279, 4.593, 12.678], [-5.426, -4.19, 12.816], [-3.401, -2.486, 12.57], [-1.301, -0.718, 12.748], [-6.41, 1.09, 12.85], [-5.935, -1.603, 13.047], [-3.616, 1.632, 14.796], [-3.044, -1.031, 14.881], [-4.107, 4.25, 14.832], [-1.013, 0.75, 15.18], [-5.061, -2.8, 15.281], [-2.035, 6.048, 15.198], [-6.153, 2.505, 15.234], [-5.588, -0.156, 15.278], [-1.581, 3.379, 15.24], [-1.032, 2.102, 17.68], [-4.122, 5.688, 17.201], [-5.633, 1.25, 17.644], [-1.549, 4.776, 17.672], [-3.09, 0.319, 17.202], [-6.133, 3.864, 17.638], [-2.096, 7.436, 17.586], [-3.598, 2.994, 17.283], [-5.161, -1.442, 17.59], [-3.356, 1.681, 19.643], [-4.896, -2.733, 19.989], [-7.999, 0.784, 20.108], [-3.875, 4.313, 19.599], [-5.39, -0.117, 20.027], [-6.971, -4.565, 20.159], [-2.844, -0.984, 19.749], [-5.952, 2.549, 19.966], [-7.467, -1.888, 20.027]]}, "structure_relaxed_in_r2scan": {"lattice_angstrom": [[-1.538, 7.991, 0.0], [-6.152, -5.327, 0.0], [-2.519, -0.602, 38.614]], "species": ["Ta", "Pd", "Pd", "Pd", "Ta", "Ta", "Pd", "Pd", "Pd", "Ta", "Pd", "Pd", "Pd", "Pd", "Pd", "Pd", "Si", "Si", "Si", "Si", "Si", "Si", "Si", "C", "C", "C", "C", "C", "C", "C", "Si", "Si", "Si", "Si", "Si", "Si", "Si", "C", "C", "C", "C", "C", "C", "C", "Si", "Si", "Si", "Si", "Si", "Si", "Si", "C", "C", "C", "C", "C", "C", "C", "Si", "Si", "Si", "Si", "Si", "Si", "Si", "C", "C", "C", "C", "C", "C", "C", "Si", "Si", "Si", "Si", "Si", "Si", "Si", "C", "C", "C", "C", "C", "C", "C", "Si", "Si", "Si", "Si", "Si", "Si", "Si", "C", "C", "C", "C", "C", "C", "C", "Si", "Si", "Si", "Si", "Si", "Si", "Si", "C", "C", "C", "C", "C", "C", "C", "Si", "Si", "Si", "Si", "Si", "Si", "Si", "C", "C", "C", "C", "C", "C", "C", "Si", "Si", "Si", "Si", "Si", "Si", "Si", "C", "C", "C", "C", "C", "C", "C", "Si", "Si", "Si", "Si", "Si", "Si", "Si", "Pd", "Pd", "Ta", "Pd", "Pd", "Pd", "Pd", "Pd", "Ta", "Pd", "Ta", "Pd", "Pd", "Pd", "Pd", "Ta", "Pd", "Ta", "Pd", "Pd", "Pd", "Pd", "Pd", "Pd", "Ta", "Ta", "Ta", "Pd", "Pd", "Pd", "Pd", "Pd", "Pd", "Ta", "Ta", "Ta"], "cartesian_positions_angstrom": [[-1.147, 3.569, -16.441], [-1.722, 6.213, -16.562], [-5.318, -0.049, -16.178], [-3.802, 4.46, -16.352], [-5.818, 2.626, -16.161], [-2.677, -0.839, -16.273], [-3.252, 1.774, -16.224], [-0.624, 0.904, -16.496], [-4.751, -2.659, -16.02], [-2.992, 3.441, -14.111], [-2.92, -1.993, -13.857], [-4.687, 1.167, -13.788], [-6.301, -1.81, -13.896], [-1.782, 0.698, -13.822], [-6.158, 3.696, -13.681], [-1.413, 6.201, -13.724], [-0.066, 0.075, -12.296], [-3.35, -0.176, -12.29], [-5.952, -0.126, -12.263], [-1.541, 2.54, -12.267], [-4.658, -2.413, -12.22], [-4.518, 2.87, -12.228], [-2.953, 5.177, -12.263], [0.0, 0.003, -10.412], [-3.09, -0.007, -10.407], [-6.143, -0.013, -10.385], [-1.518, 2.642, -10.39], [-4.612, 2.681, -10.382], [-3.06, 5.323, -10.398], [-4.607, -2.646, -10.348], [-6.156, 1.773, -9.788], [-1.538, -0.883, -9.788], [-6.136, -3.558, -9.753], [-3.072, 1.765, -9.775], [-1.523, 4.428, -9.766], [-4.611, 4.455, -9.749], [-4.612, -0.884, -9.718], [-6.15, 1.778, -7.892], [-1.538, -0.887, -7.892], [-6.147, -3.554, -7.87], [-3.074, 1.775, -7.885], [-1.533, 4.435, -7.88], [-4.607, 4.445, -7.869], [-4.611, -0.882, -7.848], [-1.536, 6.216, -7.252], [-1.536, 0.886, -7.245], [-6.148, 3.551, -7.242], [-3.071, 3.55, -7.243], [-4.614, 0.895, -7.238], [-6.149, -1.778, -7.234], [-3.07, -1.772, -7.234], [-1.538, 0.887, -5.353], [-3.073, 3.551, -5.351], [-6.151, -1.776, -5.346], [-1.536, 6.216, -5.357], [-3.072, -1.775, -5.346], [-4.613, 0.892, -5.348], [-6.15, 3.552, -5.351], [-6.151, -3.552, -4.721], [-1.537, 4.44, -4.722], [-4.612, -0.886, -4.721], [-6.151, 1.777, -4.721], [-1.535, -0.888, -4.721], [-3.074, 1.776, -4.721], [-4.611, 4.439, -4.721], [-6.152, -3.552, -2.836], [-1.538, 4.44, -2.836], [-4.614, -0.888, -2.836], [-6.152, 1.776, -2.836], [-1.538, -0.888, -2.836], [-3.076, 1.776, -2.836], [-4.614, 4.44, -2.836], [-4.614, -2.664, -2.205], [-6.152, 0.0, -2.205], [-3.076, 0.0, -2.205], [-4.614, 2.664, -2.205], [0.0, 0.0, -2.205], [-1.538, 2.664, -2.205], [-3.076, 5.327, -2.205], [-4.614, -2.664, -0.312], [-6.152, 0.0, -0.312], [-3.076, 0.0, -0.312], [-4.614, 2.664, -0.312], [0.0, 0.0, -0.312], [-1.538, 2.664, -0.312], [-3.076, 5.327, -0.312], [-6.152, -3.552, 0.312], [-1.538, 4.44, 0.312], [-4.614, -0.888, 0.312], [-6.152, 1.776, 0.312], [-1.538, -0.888, 0.312], [-3.076, 1.776, 0.312], [-4.614, 4.44, 0.312], [-6.152, -3.552, 2.199], [-1.538, 4.44, 2.199], [-4.614, -0.888, 2.199], [-6.152, 1.776, 2.199], [-1.538, -0.888, 2.199], [-3.076, 1.776, 2.199], [-4.614, 4.44, 2.199], [-1.538, 0.888, 2.83], [-3.076, 3.552, 2.83], [-6.152, -1.776, 2.83], [-1.538, 6.215, 2.83], [-3.076, -1.776, 2.83], [-4.614, 0.888, 2.83], [-6.152, 3.552, 2.83], [-1.545, 0.894, 4.721], [-3.078, 3.557, 4.722], [-6.153, -1.776, 4.718], [-1.534, 6.221, 4.724], [-3.077, -1.775, 4.726], [-4.618, 0.892, 4.724], [-6.152, 3.552, 4.724], [-6.155, -3.552, 5.345], [-1.537, 4.444, 5.343], [-4.619, -0.885, 5.346], [-6.149, 1.782, 5.364], [-1.536, -0.882, 5.343], [-3.085, 1.784, 5.352], [-4.617, 4.438, 5.357], [-6.156, -3.553, 7.223], [-1.535, -0.878, 7.219], [-1.539, 4.445, 7.221], [-4.622, -0.882, 7.227], [-3.089, 1.787, 7.245], [-4.62, 4.437, 7.255], [-6.149, 1.786, 7.272], [-1.534, 2.667, 7.849], [-3.073, 5.34, 7.847], [-3.077, 0.001, 7.844], [-4.632, -2.655, 7.86], [-6.16, -0.0, 7.877], [-1.547, 8.001, 7.888], [-4.615, 2.67, 7.922], [-1.534, 2.668, 9.719], [-3.072, -0.007, 9.718], [-3.076, 5.348, 9.723], [-4.648, -2.65, 9.748], [-0.018, 0.011, 9.788], [-6.17, -0.005, 9.78], [-4.62, 2.672, 9.902], [-1.572, 4.423, 10.399], [-1.56, -0.89, 10.431], [-4.603, -0.877, 10.399], [-6.176, -3.544, 10.485], [-3.021, 1.737, 10.412], [-4.62, 4.521, 10.382], [-6.214, 1.76, 10.489], [-3.948, 0.088, 12.544], [-1.83, 1.922, 12.623], [-4.398, 2.8, 12.529], [-2.299, 4.59, 12.678], [-5.423, -4.234, 12.889], [-3.4, -2.534, 12.593], [-1.301, -0.739, 12.787], [-6.423, 1.068, 12.842], [-5.974, -1.637, 13.021], [-3.581, 1.628, 14.797], [-3.011, -1.045, 14.851], [-4.07, 4.253, 14.848], [-0.996, 0.728, 15.245], [-5.033, -2.805, 15.262], [-1.998, 6.04, 15.219], [-6.135, 2.498, 15.19], [-5.54, -0.157, 15.256], [-1.55, 3.359, 15.195], [-0.992, 2.1, 17.711], [-4.079, 5.68, 17.22], [-5.608, 1.241, 17.617], [-1.5, 4.757, 17.69], [-3.066, 0.311, 17.223], [-6.102, 3.849, 17.596], [-2.059, 7.424, 17.606], [-3.545, 2.986, 17.266], [-5.135, -1.453, 17.55], [-3.38, 1.665, 19.672], [-4.919, -2.744, 19.932], [-8.005, 0.791, 20.093], [-3.886, 4.298, 19.635], [-5.42, -0.139, 20.001], [-6.974, -4.573, 20.154], [-2.853, -1.001, 19.78], [-5.929, 2.54, 19.954], [-7.502, -1.906, 20.042]]}}, {"contact_face": "(011)", "contact_strains_percent": [1.6, -3.4], "area_angstrom2": 65.5, "formula": "C64Pd42Si72Ta15", "electron_barrier_eV": 1.28, "hole_barrier_eV": 1.85, "interface_energy_J_per_m2": 1.77, "rough_electron_barrier_at_the_opposite_face_eV": 1.72, "k_mesh": [4, 4, 1], "largest_force_eV_per_angstrom": 0.093, "relaxation_settled": true, "thickest_mixed_layer_angstrom": 1.2, "contact_atoms": 57, "contact_atoms_over_3.6_angstrom_from_the_semiconductors": 34, "structure_from_the_learned_potential": {"lattice_angstrom": [[-6.152, 0.0, 0.0], [3.076, -10.655, 0.0], [1.02, -2.324, 35.652]], "species": ["Ta", "Ta", "Ta", "Ta", "Ta", "Pd", "Pd", "Pd", "Pd", "Pd", "Pd", "Pd", "Pd", "Pd", "Pd", "Si", "Pd", "Pd", "Si", "Si", "Si", "Si", "Si", "Si", "Si", "C", "C", "C", "C", "C", "C", "C", "C", "Si", "Si", "Si", "Si", "Si", "Si", "Si", "Si", "C", "C", "C", "C", "C", "C", "C", "C", "Si", "Si", "Si", "Si", "Si", "Si", "Si", "Si", "C", "C", "C", "C", "C", "C", "C", "C", "Si", "Si", "Si", "Si", "Si", "Si", "Si", "Si", "C", "C", "C", "C", "C", "C", "C", "C", "Si", "Si", "Si", "Si", "Si", "Si", "Si", "Si", "C", "C", "C", "C", "C", "C", "C", "C", "Si", "Si", "Si", "Si", "Si", "Si", "Si", "Si", "C", "C", "C", "C", "C", "C", "C", "C", "Si", "Si", "Si", "Si", "Si", "Si", "Si", "Si", "C", "C", "C", "C", "C", "C", "C", "C", "Si", "Si", "Si", "Si", "Si", "Si", "Si", "Si", "C", "C", "C", "C", "C", "C", "C", "C", "Si", "Si", "Si", "Si", "Si", "Si", "Si", "Si", "Pd", "Pd", "Pd", "Pd", "Pd", "Pd", "Pd", "Pd", "Pd", "Pd", "Ta", "Ta", "Ta", "Ta", "Ta", "Pd", "Pd", "Pd", "Pd", "Pd", "Pd", "Pd", "Pd", "Pd", "Pd", "Ta", "Ta", "Ta", "Ta", "Ta", "Pd", "Pd", "Pd", "Pd", "Pd", "Pd", "Pd", "Pd", "Pd", "Pd"], "cartesian_positions_angstrom": [[0.465, -2.138, -14.08], [-2.001, -6.447, -14.068], [-3.839, -4.281, -14.039], [-0.096, -8.586, -13.998], [-1.361, -0.052, -14.006], [-2.645, -8.871, -13.012], [-0.268, -4.611, -13.009], [-3.851, -0.477, -12.958], [-2.03, -2.542, -12.887], [1.694, -6.801, -12.856], [-0.673, -7.04, -11.52], [-2.705, -5.048, -11.463], [-4.434, -2.918, -11.461], [-0.154, -1.084, -11.354], [1.39, -9.503, -11.312], [0.829, -5.07, -11.09], [-1.407, -9.679, -10.871], [1.731, -6.793, -9.938], [-0.27, -3.232, -9.867], [-2.706, -3.305, -9.817], [-4.302, -1.055, -9.777], [-1.843, -0.871, -9.759], [-2.013, -6.475, -9.699], [-3.112, -8.793, -9.655], [0.099, -8.516, -9.63], [-0.005, -3.515, -7.962], [-3.05, -3.538, -7.941], [-4.591, -0.925, -7.888], [-1.573, -6.228, -7.875], [-1.546, -0.861, -7.868], [-0.004, -8.856, -7.806], [1.536, -6.244, -7.832], [-3.078, -8.918, -7.786], [-4.607, -4.446, -7.369], [-1.532, -4.437, -7.292], [0.0, -1.765, -7.27], [-1.528, -9.796, -7.242], [-0.005, -7.069, -7.221], [-3.063, -1.788, -7.226], [-3.107, -7.112, -7.19], [1.529, -9.768, -7.2], [1.532, -9.769, -5.323], [-0.011, -7.095, -5.331], [-1.533, -4.438, -5.381], [-1.532, -9.779, -5.347], [-3.074, -7.108, -5.314], [-4.612, -4.431, -5.41], [0.0, -1.772, -5.366], [-3.072, -1.781, -5.344], [-3.072, -8.885, -4.714], [1.534, -6.204, -4.731], [0.007, -3.553, -4.746], [-0.005, -8.875, -4.716], [-1.54, -6.209, -4.717], [-3.078, -3.559, -4.739], [-4.612, -0.893, -4.721], [-1.536, -0.893, -4.717], [-3.076, -8.879, -2.836], [1.538, -6.215, -2.836], [0.0, -3.552, -2.836], [0.0, -8.879, -2.836], [-1.538, -6.215, -2.836], [-3.076, -3.552, -2.836], [-4.614, -0.888, -2.836], [-1.538, -0.888, -2.836], [-1.538, -7.991, -2.205], [-3.076, -5.327, -2.205], [-4.614, -2.664, -2.205], [1.538, -7.991, -2.205], [0.0, -5.327, -2.205], [-1.538, -2.664, -2.205], [-3.076, 0.0, -2.205], [0.0, 0.0, -2.205], [-1.538, -7.991, -0.312], [-3.076, -5.327, -0.312], [-4.614, -2.664, -0.312], [1.538, -7.991, -0.312], [0.0, -5.327, -0.312], [-1.538, -2.664, -0.312], [-3.076, 0.0, -0.312], [0.0, 0.0, -0.312], [-3.076, -8.879, 0.312], [1.538, -6.215, 0.312], [0.0, -3.552, 0.312], [0.0, -8.879, 0.312], [-1.538, -6.215, 0.312], [-3.076, -3.552, 0.312], [-4.614, -0.888, 0.312], [-1.538, -0.888, 0.312], [-3.076, -8.879, 2.199], [1.538, -6.215, 2.199], [0.0, -3.552, 2.199], [0.0, -8.879, 2.199], [-1.538, -6.215, 2.199], [-3.076, -3.552, 2.199], [-4.614, -0.888, 2.199], [-1.538, -0.888, 2.199], [1.538, -9.767, 2.83], [0.0, -7.103, 2.83], [-1.538, -4.44, 2.83], [-1.538, -9.767, 2.83], [-3.076, -7.103, 2.83], [-4.614, -4.44, 2.83], [0.0, -1.776, 2.83], [-3.076, -1.776, 2.83], [1.541, -9.766, 4.729], [0.001, -7.1, 4.726], [-1.54, -4.437, 4.728], [-1.536, -9.768, 4.73], [-3.075, -7.104, 4.73], [-4.614, -4.437, 4.731], [0.001, -1.774, 4.732], [-3.076, -1.774, 4.733], [-3.072, -8.881, 5.35], [1.54, -6.214, 5.346], [-0.003, -3.55, 5.349], [0.001, -8.876, 5.339], [-1.538, -6.213, 5.343], [-3.076, -3.55, 5.351], [-4.614, -0.888, 5.355], [-1.537, -0.887, 5.349], [0.004, -8.871, 7.226], [-1.538, -6.211, 7.234], [1.542, -6.216, 7.244], [-1.54, -0.886, 7.248], [-3.078, -3.55, 7.251], [-0.009, -3.554, 7.248], [-3.066, -8.883, 7.253], [-4.612, -0.887, 7.262], [1.538, -7.998, 7.85], [-0.004, -5.335, 7.858], [-4.621, -2.674, 7.866], [-0.009, -0.007, 7.872], [-3.068, -5.325, 7.87], [0.009, -10.634, 7.867], [-1.52, -7.978, 7.865], [-1.545, -2.658, 7.879], [1.525, -8.013, 9.749], [-0.015, -5.337, 9.759], [-0.006, -10.604, 9.761], [-1.513, -7.956, 9.766], [-3.07, -5.317, 9.784], [-4.646, -2.682, 9.794], [-1.568, -2.642, 9.797], [-0.043, -0.024, 9.817], [-3.028, -8.863, 10.299], [-4.604, -0.883, 10.318], [1.575, -6.227, 10.316], [-0.025, -3.567, 10.392], [-3.116, -3.558, 10.456], [-1.572, -6.218, 10.506], [-1.62, -0.873, 10.528], [-0.031, -8.858, 10.534], [1.952, -7.914, 12.119], [0.206, -5.673, 12.149], [-2.306, -10.192, 12.185], [-1.524, -3.588, 12.278], [-3.393, -1.597, 12.275], [-0.477, -8.356, 13.1], [-2.271, -6.199, 13.126], [1.413, -10.456, 13.254], [-4.069, -4.04, 13.268], [0.243, -1.92, 13.387], [-2.871, -8.637, 14.495], [1.454, -6.527, 14.49], [-4.082, -0.102, 14.554], [-0.361, -4.416, 14.582], [-2.204, -2.257, 14.641], [-2.839, -4.793, 15.639], [-4.675, -2.64, 15.71], [-1.005, -6.929, 15.597], [0.833, -9.022, 15.621], [-0.388, -0.478, 15.688], [-1.002, -3.021, 16.901], [-2.853, -0.875, 16.9], [0.844, -5.172, 16.874], [-3.474, -7.291, 16.845], [-1.624, -9.405, 16.873], [0.212, -7.653, 18.031], [-1.631, -5.535, 18.0], [2.055, -9.759, 18.032], [-5.315, -1.238, 18.056], [-3.46, -3.394, 18.054], [-4.058, -5.895, 19.242], [0.252, -3.748, 19.234], [-2.228, -8.016, 19.236], [-0.364, -10.144, 19.268], [-1.594, -1.617, 19.264], [-2.222, -4.136, 20.378], [-4.074, -1.985, 20.385], [-0.419, -6.242, 20.34], [1.457, -8.394, 20.409], [-2.872, -10.497, 20.377]]}, "structure_relaxed_in_r2scan": {"lattice_angstrom": [[-6.152, 0.0, 0.0], [3.076, -10.655, 0.0], [1.041, -2.299, 35.642]], "species": ["Ta", "Ta", "Ta", "Ta", "Ta", "Pd", "Pd", "Pd", "Pd", "Pd", "Pd", "Pd", "Pd", "Pd", "Pd", "Si", "Pd", "Pd", "Si", "Si", "Si", "Si", "Si", "Si", "Si", "C", "C", "C", "C", "C", "C", "C", "C", "Si", "Si", "Si", "Si", "Si", "Si", "Si", "Si", "C", "C", "C", "C", "C", "C", "C", "C", "Si", "Si", "Si", "Si", "Si", "Si", "Si", "Si", "C", "C", "C", "C", "C", "C", "C", "C", "Si", "Si", "Si", "Si", "Si", "Si", "Si", "Si", "C", "C", "C", "C", "C", "C", "C", "C", "Si", "Si", "Si", "Si", "Si", "Si", "Si", "Si", "C", "C", "C", "C", "C", "C", "C", "C", "Si", "Si", "Si", "Si", "Si", "Si", "Si", "Si", "C", "C", "C", "C", "C", "C", "C", "C", "Si", "Si", "Si", "Si", "Si", "Si", "Si", "Si", "C", "C", "C", "C", "C", "C", "C", "C", "Si", "Si", "Si", "Si", "Si", "Si", "Si", "Si", "C", "C", "C", "C", "C", "C", "C", "C", "Si", "Si", "Si", "Si", "Si", "Si", "Si", "Si", "Pd", "Pd", "Pd", "Pd", "Pd", "Pd", "Pd", "Pd", "Pd", "Pd", "Ta", "Ta", "Ta", "Ta", "Ta", "Pd", "Pd", "Pd", "Pd", "Pd", "Pd", "Pd", "Pd", "Pd", "Pd", "Ta", "Ta", "Ta", "Ta", "Ta", "Pd", "Pd", "Pd", "Pd", "Pd", "Pd", "Pd", "Pd", "Pd", "Pd"], "cartesian_positions_angstrom": [[0.45, -2.168, -14.093], [-2.038, -6.458, -14.038], [-3.841, -4.283, -14.021], [-0.111, -8.598, -14.002], [-1.369, -0.075, -13.998], [-2.651, -8.872, -13.017], [-0.302, -4.612, -13.003], [-3.857, -0.493, -12.971], [-2.026, -2.539, -12.887], [1.692, -6.796, -12.851], [-0.672, -7.035, -11.53], [-2.702, -5.047, -11.463], [-4.43, -2.925, -11.459], [-0.134, -1.091, -11.37], [1.395, -9.525, -11.299], [0.816, -5.059, -11.106], [-1.386, -9.671, -10.9], [1.742, -6.76, -9.935], [-0.267, -3.242, -9.86], [-2.717, -3.305, -9.807], [-4.326, -1.037, -9.774], [-1.833, -0.866, -9.764], [-2.001, -6.474, -9.693], [-3.112, -8.793, -9.663], [0.118, -8.514, -9.636], [-0.008, -3.511, -7.957], [-3.049, -3.531, -7.937], [-4.586, -0.918, -7.888], [-1.568, -6.232, -7.872], [-1.547, -0.855, -7.872], [0.0, -8.848, -7.815], [1.54, -6.238, -7.824], [-3.075, -8.914, -7.795], [-4.607, -4.44, -7.362], [-1.533, -4.439, -7.293], [0.003, -1.761, -7.27], [-1.528, -9.789, -7.247], [-0.001, -7.072, -7.221], [-3.061, -1.782, -7.222], [-3.102, -7.114, -7.191], [1.535, -9.762, -7.207], [1.532, -9.77, -5.324], [-0.01, -7.099, -5.329], [-1.533, -4.441, -5.378], [-1.531, -9.781, -5.346], [-3.074, -7.11, -5.313], [-4.612, -4.432, -5.403], [-0.0, -1.772, -5.363], [-3.07, -1.783, -5.34], [-3.072, -8.886, -4.718], [1.535, -6.205, -4.734], [0.006, -3.552, -4.748], [-0.005, -8.878, -4.719], [-1.539, -6.212, -4.721], [-3.077, -3.56, -4.742], [-4.612, -0.893, -4.725], [-1.535, -0.891, -4.721], [-3.076, -8.879, -2.836], [1.538, -6.215, -2.836], [0.0, -3.552, -2.836], [0.0, -8.879, -2.836], [-1.538, -6.215, -2.836], [-3.076, -3.552, -2.836], [-4.614, -0.888, -2.836], [-1.538, -0.888, -2.836], [-1.538, -7.991, -2.205], [-3.076, -5.327, -2.205], [-4.614, -2.664, -2.205], [1.538, -7.991, -2.205], [0.0, -5.327, -2.205], [-1.538, -2.664, -2.205], [-3.076, 0.0, -2.205], [0.0, 0.0, -2.205], [-1.538, -7.991, -0.312], [-3.076, -5.327, -0.312], [-4.614, -2.664, -0.312], [1.538, -7.991, -0.312], [0.0, -5.327, -0.312], [-1.538, -2.664, -0.312], [-3.076, 0.0, -0.312], [0.0, 0.0, -0.312], [-3.076, -8.879, 0.312], [1.538, -6.215, 0.312], [0.0, -3.552, 0.312], [0.0, -8.879, 0.312], [-1.538, -6.215, 0.312], [-3.076, -3.552, 0.312], [-4.614, -0.888, 0.312], [-1.538, -0.888, 0.312], [-3.076, -8.879, 2.199], [1.538, -6.215, 2.199], [0.0, -3.552, 2.199], [0.0, -8.879, 2.199], [-1.538, -6.215, 2.199], [-3.076, -3.552, 2.199], [-4.614, -0.888, 2.199], [-1.538, -0.888, 2.199], [1.538, -9.767, 2.83], [0.0, -7.103, 2.83], [-1.538, -4.44, 2.83], [-1.538, -9.767, 2.83], [-3.076, -7.103, 2.83], [-4.614, -4.44, 2.83], [0.0, -1.776, 2.83], [-3.076, -1.776, 2.83], [1.54, -9.769, 4.727], [-0.001, -7.103, 4.721], [-1.541, -4.439, 4.724], [-1.538, -9.77, 4.726], [-3.076, -7.107, 4.725], [-4.616, -4.441, 4.727], [0.001, -1.777, 4.73], [-3.077, -1.775, 4.73], [-3.073, -8.881, 5.354], [1.538, -6.216, 5.348], [-0.004, -3.552, 5.353], [0.0, -8.878, 5.343], [-1.54, -6.214, 5.344], [-3.079, -3.55, 5.353], [-4.614, -0.886, 5.361], [-1.538, -0.888, 5.355], [0.002, -8.872, 7.224], [-1.541, -6.211, 7.226], [1.539, -6.218, 7.238], [-1.54, -0.887, 7.248], [-3.081, -3.55, 7.245], [-0.01, -3.555, 7.246], [-3.067, -8.882, 7.25], [-4.612, -0.887, 7.262], [1.535, -7.998, 7.859], [-0.008, -5.338, 7.865], [-4.622, -2.673, 7.876], [-0.008, -0.005, 7.887], [-3.071, -5.325, 7.873], [0.009, -10.633, 7.88], [-1.521, -7.974, 7.872], [-1.549, -2.661, 7.886], [1.521, -8.01, 9.748], [-0.018, -5.335, 9.753], [-0.01, -10.602, 9.764], [-1.519, -7.952, 9.757], [-3.074, -5.32, 9.769], [-4.647, -2.68, 9.791], [-1.572, -2.64, 9.786], [-0.044, -0.022, 9.816], [-3.028, -8.857, 10.314], [-4.601, -0.884, 10.348], [1.572, -6.228, 10.328], [-0.032, -3.57, 10.401], [-3.116, -3.568, 10.462], [-1.577, -6.218, 10.524], [-1.628, -0.878, 10.541], [-0.039, -8.854, 10.542], [1.979, -7.921, 12.156], [0.228, -5.688, 12.184], [-2.325, -10.206, 12.196], [-1.518, -3.608, 12.287], [-3.395, -1.642, 12.279], [-0.473, -8.375, 13.071], [-2.26, -6.205, 13.126], [1.399, -10.478, 13.242], [-4.064, -4.054, 13.288], [0.237, -1.923, 13.378], [-2.863, -8.639, 14.475], [1.466, -6.548, 14.488], [-4.076, -0.096, 14.524], [-0.348, -4.428, 14.575], [-2.203, -2.258, 14.625], [-2.836, -4.795, 15.635], [-4.678, -2.634, 15.71], [-1.017, -6.933, 15.583], [0.811, -9.024, 15.612], [-0.402, -0.47, 15.688], [-0.995, -3.006, 16.89], [-2.856, -0.864, 16.901], [0.854, -5.165, 16.865], [-3.466, -7.291, 16.844], [-1.624, -9.406, 16.882], [0.221, -7.648, 18.022], [-1.618, -5.534, 17.99], [2.055, -9.743, 18.042], [-5.313, -1.224, 18.052], [-3.449, -3.377, 18.042], [-4.05, -5.882, 19.224], [0.262, -3.745, 19.217], [-2.232, -8.001, 19.229], [-0.37, -10.131, 19.271], [-1.586, -1.606, 19.26], [-2.213, -4.134, 20.354], [-4.066, -1.994, 20.376], [-0.416, -6.236, 20.33], [1.462, -8.39, 20.422], [-2.866, -10.487, 20.376]]}}, {"contact_face": "(103)", "contact_strains_percent": [-1.5, -4.2], "area_angstrom2": 65.5, "formula": "C72Pd43Si80Ta19", "electron_barrier_eV": 1.53, "hole_barrier_eV": 1.6, "interface_energy_J_per_m2": 1.58, "rough_electron_barrier_at_the_opposite_face_eV": 0.9, "k_mesh": [4, 4, 1], "largest_force_eV_per_angstrom": 0.094, "relaxation_settled": true, "thickest_mixed_layer_angstrom": 0.0, "contact_atoms": 62, "contact_atoms_over_3.6_angstrom_from_the_semiconductors": 45, "structure_from_the_learned_potential": {"lattice_angstrom": [[-6.152, 0.0, 0.0], [3.076, -10.655, 0.0], [0.991, -2.159, 39.32]], "species": ["Pd", "Ta", "Pd", "Pd", "Ta", "Pd", "Pd", "Pd", "Ta", "Ta", "Pd", "Pd", "Pd", "Pd", "Pd", "Pd", "Pd", "Si", "Si", "Si", "Si", "Si", "Si", "Si", "Si", "C", "C", "C", "C", "C", "C", "C", "C", "Si", "Si", "Si", "Si", "Si", "Si", "Si", "Si", "C", "C", "C", "C", "C", "C", "C", "C", "Si", "Si", "Si", "Si", "Si", "Si", "Si", "Si", "C", "C", "C", "C", "C", "C", "C", "C", "Si", "Si", "Si", "Si", "Si", "Si", "Si", "Si", "C", "C", "C", "C", "C", "C", "C", "C", "Si", "Si", "Si", "Si", "Si", "Si", "Si", "Si", "C", "C", "C", "C", "C", "C", "C", "C", "Si", "Si", "Si", "Si", "Si", "Si", "Si", "Si", "C", "C", "C", "C", "C", "C", "C", "C", "Si", "Si", "Si", "Si", "Si", "Si", "Si", "Si", "C", "C", "C", "C", "C", "C", "C", "C", "Si", "Si", "Si", "Si", "Si", "Si", "Si", "Si", "C", "C", "C", "C", "C", "C", "C", "C", "Si", "Si", "Si", "Si", "Si", "Si", "Si", "Si", "C", "C", "C", "C", "C", "C", "C", "C", "Si", "Si", "Si", "Si", "Si", "Si", "Si", "Si", "Pd", "Pd", "Ta", "Ta", "Pd", "Pd", "Pd", "Pd", "Ta", "Pd", "Ta", "Pd", "Ta", "Pd", "Ta", "Pd", "Pd", "Pd", "Pd", "Pd", "Pd", "Ta", "Ta", "Ta", "Pd", "Pd", "Pd", "Pd", "Pd", "Pd", "Ta", "Ta", "Ta", "Pd", "Pd", "Pd", "Pd", "Pd", "Pd", "Ta", "Ta", "Ta", "Pd", "Pd", "Pd"], "cartesian_positions_angstrom": [[-3.588, -5.218, -16.114], [-0.252, -0.456, -16.156], [1.516, -8.69, -16.077], [-2.644, -1.617, -16.121], [-1.256, -4.012, -16.133], [-1.008, -9.855, -16.126], [-5.079, -2.828, -16.137], [0.018, -6.31, -16.089], [-2.24, -7.516, -16.048], [-4.522, -1.02, -14.083], [-2.992, -3.445, -14.023], [-2.944, -9.054, -13.865], [1.67, -6.56, -13.857], [-0.068, -8.908, -13.744], [-0.171, -3.345, -13.727], [-1.567, -5.876, -13.726], [-1.472, -0.734, -13.732], [-1.577, -7.822, -12.358], [0.279, -5.226, -12.337], [1.613, -8.222, -12.287], [-3.35, -5.159, -12.293], [-1.75, -2.513, -12.254], [-4.56, -2.832, -12.208], [-3.179, -0.052, -12.197], [-5.937, -0.104, -12.199], [-1.54, -7.977, -10.454], [0.013, -5.328, -10.44], [1.55, -8.02, -10.42], [-3.083, -5.318, -10.411], [-1.57, -2.66, -10.391], [-6.13, -0.02, -10.35], [-0.009, -10.654, -10.342], [-4.621, -2.67, -10.34], [-1.535, -6.2, -9.813], [1.539, -6.222, -9.786], [-0.008, -8.868, -9.773], [-3.057, -8.881, -9.768], [-0.014, -3.563, -9.771], [-1.539, -0.888, -9.736], [-3.091, -3.563, -9.728], [-4.606, -0.907, -9.702], [-1.537, -6.214, -7.913], [1.537, -6.222, -7.9], [-0.003, -8.873, -7.891], [-3.068, -8.878, -7.889], [-0.012, -3.557, -7.886], [-1.536, -0.891, -7.865], [-3.076, -3.557, -7.86], [-4.611, -0.895, -7.843], [-3.072, -7.1, -7.253], [-0.002, -7.1, -7.25], [1.539, -9.762, -7.241], [-4.621, -4.446, -7.242], [-1.539, -4.448, -7.237], [-1.535, -9.766, -7.231], [-0.002, -1.785, -7.224], [-3.072, -1.782, -7.217], [1.539, -9.765, -5.355], [-0.001, -7.102, -5.36], [-1.538, -4.444, -5.351], [-1.536, -9.765, -5.349], [-3.074, -7.102, -5.362], [-4.616, -4.442, -5.355], [-0.001, -1.78, -5.344], [-3.073, -1.778, -5.339], [-3.075, -8.876, -4.722], [1.538, -6.217, -4.724], [-0.001, -3.556, -4.718], [0.001, -8.877, -4.722], [-1.538, -6.218, -4.722], [-3.076, -3.556, -4.72], [-4.614, -0.889, -4.718], [-1.537, -0.887, -4.717], [-3.076, -8.879, -2.836], [1.538, -6.215, -2.836], [0.0, -3.552, -2.836], [0.0, -8.879, -2.836], [-1.538, -6.215, -2.836], [-3.076, -3.552, -2.836], [-4.614, -0.888, -2.836], [-1.538, -0.888, -2.836], [-1.538, -7.991, -2.205], [-3.076, -5.327, -2.205], [-4.614, -2.664, -2.205], [1.538, -7.991, -2.205], [0.0, -5.327, -2.205], [-1.538, -2.664, -2.205], [-3.076, 0.0, -2.205], [0.0, 0.0, -2.205], [-1.538, -7.991, -0.312], [-3.076, -5.327, -0.312], [-4.614, -2.664, -0.312], [1.538, -7.991, -0.312], [0.0, -5.327, -0.312], [-1.538, -2.664, -0.312], [-3.076, 0.0, -0.312], [0.0, 0.0, -0.312], [-3.076, -8.879, 0.312], [1.538, -6.215, 0.312], [0.0, -3.552, 0.312], [0.0, -8.879, 0.312], [-1.538, -6.215, 0.312], [-3.076, -3.552, 0.312], [-4.614, -0.888, 0.312], [-1.538, -0.888, 0.312], [-3.076, -8.879, 2.199], [1.538, -6.215, 2.199], [0.0, -3.552, 2.199], [0.0, -8.879, 2.199], [-1.538, -6.215, 2.199], [-3.076, -3.552, 2.199], [-4.614, -0.888, 2.199], [-1.538, -0.888, 2.199], [1.538, -9.767, 2.83], [0.0, -7.103, 2.83], [-1.538, -4.44, 2.83], [-1.538, -9.767, 2.83], [-3.076, -7.103, 2.83], [-4.614, -4.44, 2.83], [0.0, -1.776, 2.83], [-3.076, -1.776, 2.83], [1.533, -9.769, 4.724], [0.001, -7.107, 4.718], [-1.534, -4.433, 4.729], [-1.54, -9.775, 4.729], [-3.076, -7.104, 4.714], [-4.611, -4.434, 4.723], [0.002, -1.769, 4.742], [-3.077, -1.772, 4.734], [-3.079, -8.882, 5.337], [1.538, -6.214, 5.331], [0.008, -3.545, 5.357], [-0.005, -8.885, 5.347], [-1.537, -6.217, 5.329], [-3.076, -3.546, 5.355], [-4.609, -0.889, 5.376], [-1.543, -0.882, 5.364], [-1.538, -6.218, 7.202], [1.538, -6.211, 7.208], [-3.086, -8.884, 7.216], [-0.014, -8.884, 7.24], [-3.07, -3.544, 7.252], [0.017, -3.543, 7.255], [-1.549, -0.879, 7.267], [-4.605, -0.889, 7.296], [-3.066, -5.334, 7.832], [1.529, -7.985, 7.828], [-0.006, -5.336, 7.842], [-1.559, -7.987, 7.841], [-1.525, -2.662, 7.877], [-0.008, 0.007, 7.881], [-4.598, -2.671, 7.925], [0.002, -10.636, 7.929], [1.513, -7.976, 9.696], [-0.023, -5.35, 9.721], [-3.062, -5.342, 9.711], [-1.595, -7.996, 9.722], [-1.51, -2.674, 9.768], [-0.024, 0.003, 9.767], [-4.597, -2.677, 9.898], [-0.002, -10.628, 9.906], [1.546, -6.202, 10.348], [-3.134, -8.867, 10.397], [-1.547, -6.24, 10.424], [-0.012, -3.613, 10.443], [-0.028, -8.76, 10.43], [-2.994, -3.61, 10.435], [-4.654, -0.86, 10.477], [-1.515, -0.909, 10.475], [-2.707, -5.267, 12.614], [-1.208, -7.656, 12.607], [-4.195, -2.903, 12.671], [0.078, -10.183, 12.682], [-1.658, -1.846, 12.737], [2.45, -8.896, 12.723], [-0.182, -4.286, 12.738], [-5.353, -0.618, 12.761], [1.124, -6.624, 12.889], [-4.381, -4.806, 14.806], [-2.05, -3.674, 14.834], [-1.686, -9.564, 14.79], [-3.003, -7.199, 14.837], [-3.387, -1.33, 14.836], [-1.02, -0.129, 14.839], [0.73, -8.452, 14.834], [-0.664, -5.999, 14.862], [0.318, -2.48, 14.854], [-2.428, -5.442, 16.938], [2.693, -9.031, 16.911], [-1.403, -1.936, 16.941], [-1.092, -7.839, 16.909], [-5.192, -0.727, 16.914], [-0.028, -4.288, 16.951], [1.317, -6.654, 16.908], [0.274, -10.226, 16.944], [-3.822, -3.081, 16.955], [-0.473, -6.097, 19.007], [-1.496, -9.638, 19.01], [0.568, -2.515, 19.046], [0.879, -8.457, 18.993], [-3.209, -1.342, 19.044], [-4.236, -4.905, 19.027], [-2.886, -7.278, 19.017], [-0.833, -0.16, 19.036], [-1.842, -3.705, 19.048], [1.502, -6.734, 21.095], [0.497, -10.239, 21.127], [-3.627, -3.139, 21.111], [2.847, -9.067, 21.113], [-1.232, -1.956, 21.15], [-2.296, -5.514, 21.092], [-0.92, -7.896, 21.109], [-5.006, -0.733, 21.14], [0.11, -4.366, 21.123]]}, "structure_relaxed_in_r2scan": {"lattice_angstrom": [[-6.152, 0.0, 0.0], [3.076, -10.655, 0.0], [0.879, -2.125, 39.306]], "species": ["Pd", "Ta", "Pd", "Pd", "Ta", "Pd", "Pd", "Pd", "Ta", "Ta", "Pd", "Pd", "Pd", "Pd", "Pd", "Pd", "Pd", "Si", "Si", "Si", "Si", "Si", "Si", "Si", "Si", "C", "C", "C", "C", "C", "C", "C", "C", "Si", "Si", "Si", "Si", "Si", "Si", "Si", "Si", "C", "C", "C", "C", "C", "C", "C", "C", "Si", "Si", "Si", "Si", "Si", "Si", "Si", "Si", "C", "C", "C", "C", "C", "C", "C", "C", "Si", "Si", "Si", "Si", "Si", "Si", "Si", "Si", "C", "C", "C", "C", "C", "C", "C", "C", "Si", "Si", "Si", "Si", "Si", "Si", "Si", "Si", "C", "C", "C", "C", "C", "C", "C", "C", "Si", "Si", "Si", "Si", "Si", "Si", "Si", "Si", "C", "C", "C", "C", "C", "C", "C", "C", "Si", "Si", "Si", "Si", "Si", "Si", "Si", "Si", "C", "C", "C", "C", "C", "C", "C", "C", "Si", "Si", "Si", "Si", "Si", "Si", "Si", "Si", "C", "C", "C", "C", "C", "C", "C", "C", "Si", "Si", "Si", "Si", "Si", "Si", "Si", "Si", "C", "C", "C", "C", "C", "C", "C", "C", "Si", "Si", "Si", "Si", "Si", "Si", "Si", "Si", "Pd", "Pd", "Ta", "Ta", "Pd", "Pd", "Pd", "Pd", "Ta", "Pd", "Ta", "Pd", "Ta", "Pd", "Ta", "Pd", "Pd", "Pd", "Pd", "Pd", "Pd", "Ta", "Ta", "Ta", "Pd", "Pd", "Pd", "Pd", "Pd", "Pd", "Ta", "Ta", "Ta", "Pd", "Pd", "Pd", "Pd", "Pd", "Pd", "Ta", "Ta", "Ta", "Pd", "Pd", "Pd"], "cartesian_positions_angstrom": [[-3.557, -5.288, -16.146], [-0.215, -0.46, -16.157], [1.531, -8.652, -16.116], [-2.629, -1.623, -16.14], [-1.261, -4.011, -16.177], [-0.953, -9.893, -16.126], [-5.061, -2.863, -16.145], [0.045, -6.286, -16.074], [-2.159, -7.56, -16.097], [-4.536, -1.038, -14.1], [-2.989, -3.482, -14.024], [-2.996, -8.992, -13.842], [1.576, -6.414, -13.815], [-0.065, -8.903, -13.751], [-0.16, -3.407, -13.77], [-1.588, -5.952, -13.74], [-1.494, -0.756, -13.738], [-1.564, -7.858, -12.326], [0.2, -5.22, -12.296], [1.567, -8.12, -12.28], [-3.304, -5.168, -12.281], [-1.693, -2.549, -12.277], [-4.574, -2.882, -12.233], [-3.174, -0.027, -12.219], [-5.964, -0.061, -12.229], [-1.543, -7.974, -10.43], [0.006, -5.321, -10.412], [1.545, -8.001, -10.402], [-3.087, -5.312, -10.4], [-1.564, -2.654, -10.402], [-6.133, -0.001, -10.371], [-0.01, -10.642, -10.36], [-4.617, -2.666, -10.355], [-1.542, -6.2, -9.802], [1.537, -6.215, -9.774], [-0.008, -8.863, -9.772], [-3.065, -8.872, -9.769], [-0.008, -3.553, -9.769], [-1.54, -0.877, -9.762], [-3.091, -3.555, -9.737], [-4.609, -0.897, -9.734], [-1.54, -6.212, -7.9], [1.535, -6.217, -7.886], [-0.004, -8.872, -7.884], [-3.072, -8.876, -7.883], [-0.011, -3.552, -7.88], [-1.538, -0.887, -7.877], [-3.075, -3.553, -7.862], [-4.613, -0.891, -7.859], [-3.075, -7.1, -7.25], [-0.005, -7.1, -7.249], [1.537, -9.762, -7.248], [-4.62, -4.442, -7.243], [-1.54, -4.446, -7.239], [-1.538, -9.766, -7.24], [-0.003, -1.779, -7.237], [-3.074, -1.778, -7.232], [1.538, -9.768, -5.355], [-0.002, -7.104, -5.355], [-1.539, -4.444, -5.349], [-1.538, -9.768, -5.35], [-3.076, -7.104, -5.356], [-4.616, -4.442, -5.351], [-0.002, -1.779, -5.348], [-3.074, -1.778, -5.345], [-3.076, -8.879, -4.724], [1.537, -6.217, -4.724], [-0.002, -3.554, -4.721], [-0.0, -8.879, -4.723], [-1.539, -6.217, -4.722], [-3.076, -3.554, -4.722], [-4.614, -0.889, -4.721], [-1.538, -0.887, -4.72], [-3.076, -8.879, -2.836], [1.538, -6.215, -2.836], [0.0, -3.552, -2.836], [0.0, -8.879, -2.836], [-1.538, -6.215, -2.836], [-3.076, -3.552, -2.836], [-4.614, -0.888, -2.836], [-1.538, -0.888, -2.836], [-1.538, -7.991, -2.205], [-3.076, -5.327, -2.205], [-4.614, -2.664, -2.205], [1.538, -7.991, -2.205], [0.0, -5.327, -2.205], [-1.538, -2.664, -2.205], [-3.076, 0.0, -2.205], [0.0, 0.0, -2.205], [-1.538, -7.991, -0.312], [-3.076, -5.327, -0.312], [-4.614, -2.664, -0.312], [1.538, -7.991, -0.312], [0.0, -5.327, -0.312], [-1.538, -2.664, -0.312], [-3.076, 0.0, -0.312], [0.0, 0.0, -0.312], [-3.076, -8.879, 0.312], [1.538, -6.215, 0.312], [0.0, -3.552, 0.312], [0.0, -8.879, 0.312], [-1.538, -6.215, 0.312], [-3.076, -3.552, 0.312], [-4.614, -0.888, 0.312], [-1.538, -0.888, 0.312], [-3.076, -8.879, 2.199], [1.538, -6.215, 2.199], [0.0, -3.552, 2.199], [0.0, -8.879, 2.199], [-1.538, -6.215, 2.199], [-3.076, -3.552, 2.199], [-4.614, -0.888, 2.199], [-1.538, -0.888, 2.199], [1.538, -9.767, 2.83], [0.0, -7.103, 2.83], [-1.538, -4.44, 2.83], [-1.538, -9.767, 2.83], [-3.076, -7.103, 2.83], [-4.614, -4.44, 2.83], [0.0, -1.776, 2.83], [-3.076, -1.776, 2.83], [1.542, -9.773, 4.72], [0.009, -7.111, 4.717], [-1.527, -4.435, 4.728], [-1.53, -9.777, 4.725], [-3.067, -7.108, 4.71], [-4.602, -4.437, 4.721], [0.009, -1.772, 4.74], [-3.069, -1.776, 4.731], [-3.07, -8.885, 5.336], [1.549, -6.216, 5.335], [0.018, -3.547, 5.36], [0.006, -8.887, 5.35], [-1.528, -6.218, 5.332], [-3.067, -3.548, 5.36], [-4.598, -0.891, 5.377], [-1.535, -0.886, 5.367], [-1.522, -6.22, 7.2], [1.558, -6.212, 7.208], [-3.069, -8.887, 7.208], [0.007, -8.885, 7.239], [-3.054, -3.549, 7.258], [0.033, -3.548, 7.254], [-1.532, -0.885, 7.267], [-4.588, -0.893, 7.298], [-3.046, -5.338, 7.848], [1.552, -7.986, 7.834], [0.012, -5.34, 7.845], [-1.542, -7.989, 7.835], [-1.506, -2.666, 7.89], [0.008, 0.008, 7.882], [-4.583, -2.676, 7.932], [0.022, -10.636, 7.931], [1.55, -7.981, 9.696], [0.009, -5.355, 9.714], [-3.031, -5.347, 9.73], [-1.567, -7.993, 9.706], [-1.483, -2.676, 9.778], [-0.002, 0.009, 9.763], [-4.571, -2.676, 9.9], [0.024, -10.627, 9.904], [1.565, -6.214, 10.365], [-3.098, -8.867, 10.41], [-1.506, -6.247, 10.43], [0.011, -3.63, 10.455], [-0.004, -8.752, 10.412], [-2.969, -3.613, 10.433], [-4.635, -0.857, 10.462], [-1.49, -0.911, 10.48], [-2.733, -5.276, 12.645], [-1.232, -7.69, 12.586], [-4.219, -2.89, 12.632], [0.073, -10.199, 12.671], [-1.654, -1.842, 12.745], [2.445, -8.913, 12.75], [-0.198, -4.264, 12.765], [-5.367, -0.604, 12.726], [1.07, -6.628, 12.868], [-4.411, -4.806, 14.8], [-2.09, -3.671, 14.825], [-1.718, -9.579, 14.779], [-3.032, -7.204, 14.826], [-3.417, -1.343, 14.821], [-1.076, -0.125, 14.822], [0.691, -8.442, 14.822], [-0.693, -5.968, 14.854], [0.292, -2.47, 14.832], [-2.477, -5.425, 16.907], [2.633, -9.053, 16.872], [-1.451, -1.944, 16.9], [-1.17, -7.818, 16.881], [-5.246, -0.731, 16.896], [-0.05, -4.29, 16.952], [1.274, -6.664, 16.897], [0.221, -10.234, 16.932], [-3.865, -3.065, 16.956], [-0.53, -6.085, 18.982], [-1.555, -9.642, 18.97], [0.527, -2.493, 19.02], [0.8, -8.441, 18.952], [-3.244, -1.332, 19.035], [-4.27, -4.898, 19.018], [-2.952, -7.282, 18.99], [-0.886, -0.148, 19.026], [-1.884, -3.684, 19.045], [1.417, -6.745, 21.061], [0.442, -10.223, 21.098], [-3.69, -3.123, 21.094], [2.788, -9.043, 21.078], [-1.266, -1.943, 21.155], [-2.39, -5.51, 21.062], [-0.987, -7.905, 21.087], [-5.06, -0.695, 21.131], [0.042, -4.353, 21.104]]}}, {"contact_face": "(112)", "contact_strains_percent": [-2.0, -3.4], "area_angstrom2": 65.5, "formula": "C64Pd37Si73Ta15", "electron_barrier_eV": 1.59, "hole_barrier_eV": 1.55, "interface_energy_J_per_m2": 1.75, "rough_electron_barrier_at_the_opposite_face_eV": 1.26, "k_mesh": [4, 4, 1], "largest_force_eV_per_angstrom": 0.062, "relaxation_settled": true, "thickest_mixed_layer_angstrom": 0.4, "contact_atoms": 52, "contact_atoms_over_3.6_angstrom_from_the_semiconductors": 32, "structure_from_the_learned_potential": {"lattice_angstrom": [[-6.152, 0.0, 0.0], [3.076, -10.655, 0.0], [-2.624, 0.842, 34.765]], "species": ["Pd", "Pd", "Pd", "Pd", "Pd", "Pd", "Ta", "Ta", "Ta", "Pd", "Pd", "Pd", "Pd", "Pd", "Pd", "Si", "Si", "Si", "Si", "Si", "Si", "Si", "Si", "C", "C", "C", "C", "C", "C", "C", "C", "Si", "Si", "Si", "Si", "Si", "Si", "Si", "Si", "C", "C", "C", "C", "C", "C", "C", "C", "Si", "Si", "Si", "Si", "Si", "Si", "Si", "Si", "C", "C", "C", "C", "C", "C", "C", "C", "Si", "Si", "Si", "Si", "Si", "Si", "Si", "Si", "C", "C", "C", "C", "C", "C", "C", "C", "Si", "Si", "Si", "Si", "Si", "Si", "Si", "Si", "C", "C", "C", "C", "C", "C", "C", "C", "Si", "Si", "Si", "Si", "Si", "Si", "Si", "Si", "C", "C", "C", "C", "C", "C", "C", "C", "Si", "Si", "Si", "Si", "Si", "Si", "Si", "Si", "C", "C", "C", "C", "C", "C", "C", "C", "Si", "Si", "Si", "Si", "Si", "Si", "Si", "Si", "C", "C", "C", "C", "C", "C", "C", "C", "Si", "Si", "Si", "Si", "Si", "Si", "Si", "Si", "Pd", "Si", "Pd", "Pd", "Pd", "Pd", "Pd", "Pd", "Ta", "Ta", "Ta", "Pd", "Pd", "Pd", "Pd", "Pd", "Pd", "Ta", "Ta", "Ta", "Pd", "Pd", "Pd", "Pd", "Pd", "Pd", "Ta", "Ta", "Ta", "Pd", "Pd", "Pd", "Pd", "Pd", "Pd", "Ta", "Ta", "Ta"], "cartesian_positions_angstrom": [[-2.726, -10.428, -13.884], [-2.781, -3.369, -13.795], [0.367, -6.865, -13.786], [0.977, -9.526, -13.281], [-5.277, -2.378, -13.135], [-2.15, -6.001, -13.128], [-1.456, -1.467, -12.561], [-1.35, -8.567, -12.495], [-4.466, -4.906, -12.246], [-3.884, -7.644, -11.779], [-1.107, -4.004, -11.52], [-3.13, -10.289, -11.161], [-3.509, -2.541, -11.108], [-0.14, -6.592, -11.081], [-0.182, -10.568, -11.098], [0.194, -3.144, -9.825], [-1.452, -1.092, -9.83], [-0.424, -8.633, -9.804], [-4.302, -6.244, -9.753], [-4.864, -1.012, -9.757], [-2.956, -4.199, -9.72], [-2.893, -8.445, -9.689], [-1.772, -6.242, -9.568], [-0.042, -8.846, -7.929], [0.046, -3.544, -7.917], [-1.555, -0.906, -7.929], [-3.045, -3.621, -7.893], [-4.643, -0.874, -7.885], [1.555, -6.23, -7.85], [-3.11, -8.845, -7.845], [-1.517, -6.216, -7.734], [1.503, -9.763, -7.319], [-3.092, -1.805, -7.314], [-4.601, -4.453, -7.25], [-1.565, -9.754, -7.257], [-0.011, -1.778, -7.239], [-1.49, -4.43, -7.22], [0.02, -7.106, -7.218], [-3.077, -7.096, -7.153], [1.523, -9.772, -5.395], [0.013, -7.11, -5.334], [-1.519, -4.428, -5.336], [-1.542, -9.766, -5.362], [-3.076, -7.102, -5.297], [-4.611, -4.441, -5.354], [-0.008, -1.774, -5.354], [-3.083, -1.786, -5.396], [-3.086, -8.889, -4.723], [1.539, -6.212, -4.704], [0.009, -3.546, -4.713], [-0.002, -8.885, -4.724], [-1.527, -6.212, -4.711], [-3.072, -3.551, -4.728], [-4.614, -0.891, -4.734], [-1.551, -0.89, -4.739], [-3.076, -8.879, -2.836], [1.538, -6.215, -2.836], [0.0, -3.552, -2.836], [0.0, -8.879, -2.836], [-1.538, -6.215, -2.836], [-3.076, -3.552, -2.836], [-4.614, -0.888, -2.836], [-1.538, -0.888, -2.836], [-1.538, -7.991, -2.205], [-3.076, -5.327, -2.205], [-4.614, -2.664, -2.205], [1.538, -7.991, -2.205], [0.0, -5.327, -2.205], [-1.538, -2.664, -2.205], [-3.076, 0.0, -2.205], [0.0, 0.0, -2.205], [-1.538, -7.991, -0.312], [-3.076, -5.327, -0.312], [-4.614, -2.664, -0.312], [1.538, -7.991, -0.312], [0.0, -5.327, -0.312], [-1.538, -2.664, -0.312], [-3.076, 0.0, -0.312], [0.0, 0.0, -0.312], [-3.076, -8.879, 0.312], [1.538, -6.215, 0.312], [0.0, -3.552, 0.312], [0.0, -8.879, 0.312], [-1.538, -6.215, 0.312], [-3.076, -3.552, 0.312], [-4.614, -0.888, 0.312], [-1.538, -0.888, 0.312], [-3.076, -8.879, 2.199], [1.538, -6.215, 2.199], [0.0, -3.552, 2.199], [0.0, -8.879, 2.199], [-1.538, -6.215, 2.199], [-3.076, -3.552, 2.199], [-4.614, -0.888, 2.199], [-1.538, -0.888, 2.199], [1.538, -9.767, 2.83], [0.0, -7.103, 2.83], [-1.538, -4.44, 2.83], [-1.538, -9.767, 2.83], [-3.076, -7.103, 2.83], [-4.614, -4.44, 2.83], [0.0, -1.776, 2.83], [-3.076, -1.776, 2.83], [1.537, -9.767, 4.723], [0.002, -7.098, 4.734], [-1.538, -4.442, 4.729], [-1.539, -9.765, 4.72], [-3.074, -7.094, 4.734], [-4.614, -4.436, 4.732], [0.001, -1.78, 4.725], [-3.074, -1.782, 4.722], [-3.076, -8.872, 5.338], [1.538, -6.205, 5.363], [-0.005, -3.556, 5.356], [-0.002, -8.877, 5.341], [-1.534, -6.21, 5.367], [-3.072, -3.557, 5.357], [-4.61, -0.89, 5.336], [-1.539, -0.894, 5.338], [-4.605, -0.888, 7.22], [-1.538, -0.894, 7.224], [-3.081, -8.866, 7.225], [-0.004, -8.876, 7.229], [-0.013, -3.558, 7.25], [-3.07, -3.561, 7.254], [1.54, -6.201, 7.268], [-1.528, -6.21, 7.276], [-6.153, 0.002, 7.811], [-4.622, -2.674, 7.841], [1.525, -7.982, 7.848], [-3.063, 0.004, 7.85], [-1.536, -7.992, 7.864], [-1.541, -2.66, 7.893], [-3.067, -5.331, 7.915], [0.007, -5.317, 7.928], [-3.068, -10.65, 9.686], [-4.639, -2.681, 9.705], [1.497, -7.978, 9.731], [-3.052, 0.004, 9.754], [-1.546, -8.002, 9.776], [-1.556, -2.648, 9.813], [-3.049, -5.338, 9.854], [0.017, -5.31, 9.874], [-4.605, -0.895, 10.257], [-3.09, -8.895, 10.293], [-3.112, -3.528, 10.417], [-1.51, -0.858, 10.43], [-0.028, -8.902, 10.448], [1.564, -6.227, 10.501], [-0.003, -3.51, 10.503], [-1.51, -6.242, 10.509], [1.738, -8.21, 12.094], [-4.672, -1.218, 12.521], [-0.82, -0.214, 12.637], [-0.726, -7.073, 12.629], [-3.67, -3.486, 12.706], [-0.252, -2.906, 12.845], [-0.311, -9.769, 13.13], [-3.222, -6.088, 13.224], [0.461, -5.156, 13.914], [-2.604, -8.657, 13.966], [-2.491, -1.6, 14.044], [-1.867, -4.184, 14.739], [1.147, -7.73, 14.73], [-5.032, -0.66, 14.766], [-1.305, -6.791, 15.363], [-4.381, -3.27, 15.381], [1.781, -10.31, 15.39], [-3.701, -5.791, 16.083], [-0.624, -2.266, 16.132], [-0.621, -9.359, 16.078], [-3.053, -8.373, 16.735], [0.015, -4.849, 16.758], [-3.071, -1.283, 16.759], [0.659, -7.406, 17.459], [-2.431, -3.852, 17.506], [-5.51, -0.307, 17.484], [-1.791, -6.416, 18.145], [-4.873, -2.888, 18.174], [1.296, -9.974, 18.144], [-1.15, -9.001, 18.791], [-4.217, -5.425, 18.87], [-1.159, -1.896, 18.867], [-3.57, -7.99, 19.54], [-0.52, -4.467, 19.584], [-3.609, -0.934, 19.533], [0.122, -7.042, 20.174], [-2.945, -3.512, 20.321], [-2.995, -10.599, 20.229]]}, "structure_relaxed_in_r2scan": {"lattice_angstrom": [[-6.152, 0.0, 0.0], [3.076, -10.655, 0.0], [-2.613, 0.736, 34.756]], "species": ["Pd", "Pd", "Pd", "Pd", "Pd", "Pd", "Ta", "Ta", "Ta", "Pd", "Pd", "Pd", "Pd", "Pd", "Pd", "Si", "Si", "Si", "Si", "Si", "Si", "Si", "Si", "C", "C", "C", "C", "C", "C", "C", "C", "Si", "Si", "Si", "Si", "Si", "Si", "Si", "Si", "C", "C", "C", "C", "C", "C", "C", "C", "Si", "Si", "Si", "Si", "Si", "Si", "Si", "Si", "C", "C", "C", "C", "C", "C", "C", "C", "Si", "Si", "Si", "Si", "Si", "Si", "Si", "Si", "C", "C", "C", "C", "C", "C", "C", "C", "Si", "Si", "Si", "Si", "Si", "Si", "Si", "Si", "C", "C", "C", "C", "C", "C", "C", "C", "Si", "Si", "Si", "Si", "Si", "Si", "Si", "Si", "C", "C", "C", "C", "C", "C", "C", "C", "Si", "Si", "Si", "Si", "Si", "Si", "Si", "Si", "C", "C", "C", "C", "C", "C", "C", "C", "Si", "Si", "Si", "Si", "Si", "Si", "Si", "Si", "C", "C", "C", "C", "C", "C", "C", "C", "Si", "Si", "Si", "Si", "Si", "Si", "Si", "Si", "Pd", "Si", "Pd", "Pd", "Pd", "Pd", "Pd", "Pd", "Ta", "Ta", "Ta", "Pd", "Pd", "Pd", "Pd", "Pd", "Pd", "Ta", "Ta", "Ta", "Pd", "Pd", "Pd", "Pd", "Pd", "Pd", "Ta", "Ta", "Ta", "Pd", "Pd", "Pd", "Pd", "Pd", "Pd", "Ta", "Ta", "Ta"], "cartesian_positions_angstrom": [[-2.773, -10.314, -13.88], [-2.831, -3.242, -13.792], [0.32, -6.735, -13.763], [0.927, -9.444, -13.289], [-5.319, -2.268, -13.135], [-2.195, -5.884, -13.116], [-1.519, -1.331, -12.568], [-1.398, -8.45, -12.523], [-4.51, -4.799, -12.24], [-3.883, -7.587, -11.775], [-1.13, -3.842, -11.506], [-3.103, -10.259, -11.168], [-3.52, -2.465, -11.064], [-0.152, -6.486, -11.063], [-0.279, -10.484, -11.122], [0.275, -3.21, -9.808], [-1.368, -1.161, -9.852], [-0.455, -8.559, -9.805], [-4.3, -6.249, -9.743], [-4.899, -1.02, -9.742], [-2.954, -4.205, -9.745], [-2.92, -8.441, -9.682], [-1.797, -6.273, -9.544], [-0.047, -8.844, -7.945], [0.067, -3.565, -7.908], [-1.546, -0.926, -7.958], [-3.031, -3.63, -7.903], [-4.639, -0.88, -7.884], [1.56, -6.233, -7.844], [-3.11, -8.853, -7.845], [-1.52, -6.229, -7.72], [1.499, -9.775, -7.342], [-3.084, -1.814, -7.328], [-4.582, -4.464, -7.234], [-1.562, -9.76, -7.262], [-0.002, -1.792, -7.24], [-1.48, -4.442, -7.222], [0.023, -7.11, -7.213], [-3.079, -7.108, -7.143], [1.519, -9.784, -5.403], [0.018, -7.118, -5.329], [-1.514, -4.436, -5.334], [-1.542, -9.772, -5.363], [-3.076, -7.112, -5.289], [-4.603, -4.449, -5.342], [-0.006, -1.785, -5.353], [-3.081, -1.794, -5.399], [-3.089, -8.898, -4.727], [1.541, -6.219, -4.702], [0.013, -3.554, -4.714], [-0.0, -8.892, -4.727], [-1.524, -6.219, -4.713], [-3.065, -3.555, -4.728], [-4.612, -0.896, -4.739], [-1.55, -0.896, -4.744], [-3.076, -8.879, -2.836], [1.538, -6.215, -2.836], [0.0, -3.552, -2.836], [0.0, -8.879, -2.836], [-1.538, -6.215, -2.836], [-3.076, -3.552, -2.836], [-4.614, -0.888, -2.836], [-1.538, -0.888, -2.836], [-1.538, -7.991, -2.205], [-3.076, -5.327, -2.205], [-4.614, -2.664, -2.205], [1.538, -7.991, -2.205], [0.0, -5.327, -2.205], [-1.538, -2.664, -2.205], [-3.076, 0.0, -2.205], [0.0, 0.0, -2.205], [-1.538, -7.991, -0.312], [-3.076, -5.327, -0.312], [-4.614, -2.664, -0.312], [1.538, -7.991, -0.312], [0.0, -5.327, -0.312], [-1.538, -2.664, -0.312], [-3.076, 0.0, -0.312], [0.0, 0.0, -0.312], [-3.076, -8.879, 0.312], [1.538, -6.215, 0.312], [0.0, -3.552, 0.312], [0.0, -8.879, 0.312], [-1.538, -6.215, 0.312], [-3.076, -3.552, 0.312], [-4.614, -0.888, 0.312], [-1.538, -0.888, 0.312], [-3.076, -8.879, 2.199], [1.538, -6.215, 2.199], [0.0, -3.552, 2.199], [0.0, -8.879, 2.199], [-1.538, -6.215, 2.199], [-3.076, -3.552, 2.199], [-4.614, -0.888, 2.199], [-1.538, -0.888, 2.199], [1.538, -9.767, 2.83], [0.0, -7.103, 2.83], [-1.538, -4.44, 2.83], [-1.538, -9.767, 2.83], [-3.076, -7.103, 2.83], [-4.614, -4.44, 2.83], [0.0, -1.776, 2.83], [-3.076, -1.776, 2.83], [1.539, -9.769, 4.72], [0.005, -7.1, 4.732], [-1.537, -4.444, 4.723], [-1.537, -9.765, 4.718], [-3.072, -7.097, 4.729], [-4.613, -4.439, 4.729], [0.002, -1.78, 4.721], [-3.073, -1.783, 4.719], [-3.076, -8.873, 5.34], [1.542, -6.208, 5.365], [-0.004, -3.556, 5.355], [0.002, -8.878, 5.344], [-1.532, -6.21, 5.367], [-3.07, -3.557, 5.357], [-4.608, -0.889, 5.336], [-1.537, -0.893, 5.342], [-4.602, -0.887, 7.212], [-1.534, -0.893, 7.224], [-3.078, -8.868, 7.222], [0.002, -8.877, 7.231], [-0.008, -3.557, 7.242], [-3.068, -3.56, 7.248], [1.549, -6.205, 7.269], [-1.524, -6.209, 7.27], [-6.145, 0.003, 7.819], [-4.618, -2.67, 7.841], [1.533, -7.986, 7.858], [-3.062, 0.003, 7.859], [-1.534, -7.991, 7.868], [-1.537, -2.66, 7.892], [-3.058, -5.327, 7.922], [0.014, -5.317, 7.924], [-3.055, -10.649, 9.69], [-4.626, -2.67, 9.7], [1.515, -7.981, 9.751], [-3.048, 0.004, 9.757], [-1.541, -7.996, 9.765], [-1.54, -2.647, 9.802], [-3.037, -5.327, 9.861], [0.029, -5.307, 9.855], [-4.598, -0.896, 10.267], [-3.065, -8.903, 10.32], [-3.097, -3.512, 10.422], [-1.497, -0.863, 10.44], [-0.032, -8.898, 10.44], [1.569, -6.218, 10.472], [0.015, -3.51, 10.494], [-1.491, -6.24, 10.516], [1.718, -8.202, 12.089], [-4.654, -1.224, 12.528], [-0.823, -0.217, 12.648], [-0.736, -7.087, 12.623], [-3.7, -3.504, 12.705], [-0.249, -2.925, 12.843], [-0.3, -9.767, 13.187], [-3.206, -6.112, 13.31], [0.46, -5.173, 13.929], [-2.604, -8.678, 13.957], [-2.474, -1.619, 14.061], [-1.868, -4.184, 14.706], [1.134, -7.742, 14.733], [-5.04, -0.667, 14.772], [-1.322, -6.798, 15.362], [-4.382, -3.288, 15.379], [1.781, -10.317, 15.411], [-3.703, -5.818, 16.079], [-0.617, -2.276, 16.116], [-0.629, -9.372, 16.071], [-3.065, -8.366, 16.741], [-0.002, -4.836, 16.759], [-3.085, -1.277, 16.76], [0.637, -7.41, 17.442], [-2.459, -3.858, 17.494], [-5.543, -0.318, 17.474], [-1.814, -6.404, 18.153], [-4.912, -2.874, 18.17], [1.271, -9.959, 18.138], [-1.187, -8.982, 18.777], [-4.254, -5.41, 18.873], [-1.199, -1.875, 18.859], [-3.606, -7.972, 19.544], [-0.55, -4.452, 19.586], [-3.645, -0.914, 19.541], [0.078, -7.018, 20.175], [-2.979, -3.487, 20.305], [-3.047, -10.591, 20.203]]}}], "notes_on_the_results": {"notes": ["the search could add or remove atoms at the chemical potentials given, as if from a reservoir, and the interface energy includes what that gained; had the two crystals been their only source, with pure elements left over, the same cells would give 2.30 J/m², or less if those elements reacted in turn"]}, "run_times": ["structure search with the learned potential PET-MAD, 6 runs (143 to 214 atoms): 534 to 830 s each on 16 vCPUs (Intel Xeon).", "r²SCAN relaxation in our DFT code, 4 runs (185 to 214 atoms): 175 to 294 s each on 16 vCPUs (AMD EPYC, Intel Xeon).", "r²SCAN single point in our DFT code (185 atoms): 1,255 s on 16 vCPUs (Intel Xeon).", "r²SCAN single point in our DFT code, 3 runs (189 to 214 atoms): 253 to 300 s each on 16 vCPUs (AMD EPYC, Intel Xeon)."]}